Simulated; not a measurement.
{"formula": "CoZnAs", "space_group": "P4/nmm", "property": "magnetocrystalline anisotropy and orbital moments", "method": {"name": "r²SCAN with spin–orbit coupling, in the projected form, by second variation, summed by tetrahedra", "program": "dft", "known_error": "On 20 ferromagnetic metals in our tests, given their measured structures and orders, it had the measured easy direction for 16 and the anisotropy constant within a factor of two for 10, but another order can reverse its sign. r²SCAN has no unique form for spins that can tilt. On 60 random magnets with small cells, in the DFT code but with smearing, older PAW data and coarser k-meshes, the spin–orbit part in its multicollinear form, which we trust less, differed from the projected form's by a median of 21%, and had the other sign for 6. In the projected form, second variation came within 10% of self-consistent runs for 56 of the 58 of those that had both."}, "notes": ["The anisotropy is for 0 K, and includes the dipolar energy. We haven't tested the orbital moments against measurements.", "The remaining notes are on the crystal's structure and ground state.", "r²SCAN puts the magnetic metals Cr, Fe and Co too low in energy beside many of their compounds, so one that has been made can seem unstable, most of all where that element is among its competing phases.", "r²SCAN can give a metal moments that are too large, or that the real one lacks, and can choose the wrong order."], "caution": "The crystal's structure or ground state is in some doubt; see the notes after the results.", "values": {"anisotropy_constant_MJ_per_m3": -0.33, "anisotropy_energy_meV_per_magnetic_atom": -0.087, "easy_plane_at_right_angles_to": "c", "direction_is_clear_of_the_k_point_error": true, "orbital_moments_μB": {"spins along c": {"Co": 0.043}, "spins along a": {"Co": 0.028}}}, "structure": {"origin_choice": 2, "cell": {"a": 3.925, "c": 5.496}, "sites": [["Co", "2a", 0.75, 0.25, 0], ["Zn", "2c", 0.25, 0.25, 0.296], ["As", "2c", 0.25, 0.25, 0.7468]], "relaxed_in": "r²SCAN", "starting_structure": "a calculated one, made by putting other elements into a structure from the Materials Project or the Crystallography Open Database and relaxing it with the learned potential PET-OMat"}, "ground_state": {"method": "r²SCAN", "program": "dft", "energy_above_hull_meV_per_atom": 33, "magnetic_order": "antiferromagnetic", "kind_of_order_is_decided_in_this_method": false}, "notes_on_the_results": {"notes": ["In the calculated order, spins are parallel out to 3.93 Å, and opposed in all of the Co–Co pairs at 5.50 Å and in none at 5.55 Å. The real crystal's pattern can be another.", "Spin–orbit coupling is added to the collinear state by second variation. In r²SCAN the spin moments within atomic spheres are Co ±0.91 μB.", "The spins lie in the plane at right angles to c. Along c they cost 0.087 meV per magnetic atom more, so K = −0.330 MJ/m³, to within about 0.015 from the k-points and how they are summed.", "In meV per magnetic atom, the energy along a less that along c is made of −0.074 from spin–orbit coupling in second variation with smearing, −0.001 from removing the smearing and −0.012 from the dipolar fields between the atoms (without a sample's shape). Half the change in each element's spin–orbit energy is Co −0.107, Zn −0.006, As +0.043. That splits what two elements cause together equally between them, and would add up to the first part if second order were exact.", "Orbital moments are means over a site's atoms, projected on orthogonalised (Löwdin) atomic orbitals, in second variation, and positive where parallel to the atom's spin.", "The dipolar part is summed over the spin density of the run without spin–orbit coupling. It leaves out each atom's field on itself, taking an atom to be all the points that lie nearest to it.", "In its projected form, r²SCAN sees the spin density only along the direction that is being tested, so a tilt of the spins away from that direction has no exchange field.", "The finest k-mesh has 2,304 points. The directions' energies are summed on it by tetrahedra, which have no smearing but converge more slowly with the k-mesh. The density, the spin and orbital moments and the elements' shares have a Gaussian smearing of 0.1 eV. The PAW data and the cutoff, of 561 eV, are the defaults of the DFT code.", "The remaining notes are on the crystal's structure and ground state.", "The magnetic order is undecided, since the lowest states are too close to rank with confidence."]}, "run_times": {"this_property": ["r²SCAN single point (12 atoms, 288 k-points, spin-polarised): 14 s on 4 vCPUs (Intel Xeon).", "NumPy and SciPy, dipolar sum over the spin density: 4 s on 4 vCPUs (Intel Xeon).", "r²SCAN single point with force-theorem magnetic anisotropy, continued from the converged state (12 atoms, 288 k-points, 2,304-point k-mesh for the non-self-consistent bands, spin-polarised): 3.0 min on 4 vCPUs (Intel Xeon).", "Together these used 13 vCPU-minutes."]}}